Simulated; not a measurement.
{"formula": "C12H12BiCl3N2", "space_group": "P-1", "property": "electric field gradients and quadrupole couplings", "method": {"name": "r²SCAN+rVV10", "program": "dft", "known_error": "In our tests on 74 crystals, 83 quadrupole couplings of various elements lay typically 10% from the measured ones, and within 25% four times in five, though small ones can be far off."}, "notes": ["The gradients are for atoms at rest. Vzz is the tensor's principal value of largest size. A coupling is the size of eQVzz/h, for the isotope's tabulated quadrupole moment Q (Stone, IAEA, INDC(NDS)-0833, 2021, and for Bi arXiv:2503.19488). A site's number counts its element's sites in the structure's order. The gradients are calculated with harder PAW data than usual, which can change the gradients at elements other than Bi by about a tenth.", "Spin–orbit coupling is left out, which can move the gradients at and beside Bi. In our tests it moved some heavy elements' by next to nothing, and Bi's in Bi₂Se₃ by over half.", "Our tests had no ²H, and no ¹⁴N in a molecule. Where water or a CH₃, NH₃ or NH₄ group turns, a measured coupling is an average, and can be far smaller.", "The remaining notes are on the crystal's structure and ground state.", "Without spin–orbit coupling, the gap in r²SCAN+rVV10 of a compound of Pb, Bi or Po can be far wider than the real one, as it is in PbTe and Bi₂Te₃.", "With spin–orbit coupling a gap in r²SCAN+rVV10 is usually too narrow, so it needn't be nearer the real one than the gap without."], "caution": "Some of these results are doubtful; see the notes after them.", "values": {"sites": {"N1": {"Vzz_1e21_V_per_m2": -6.06, "asymmetry": 0.13, "isotope": "14N", "quadrupole_coupling_size_MHz": 2.99, "highest_NQR_line_MHz": 2.34}, "N2": {"Vzz_1e21_V_per_m2": -6.03, "asymmetry": 0.11, "isotope": "14N", "quadrupole_coupling_size_MHz": 2.98, "highest_NQR_line_MHz": 2.32}, "H1": {"Vzz_1e21_V_per_m2": 2.69, "asymmetry": 0.08, "isotope": "2H", "quadrupole_coupling_size_MHz": 0.186, "highest_NQR_line_MHz": 0.143}, "H2": {"Vzz_1e21_V_per_m2": 2.67, "asymmetry": 0.08, "isotope": "2H", "quadrupole_coupling_size_MHz": 0.184, "highest_NQR_line_MHz": 0.142}, "H3": {"Vzz_1e21_V_per_m2": 2.78, "asymmetry": 0.07, "isotope": "2H", "quadrupole_coupling_size_MHz": 0.192, "highest_NQR_line_MHz": 0.148}, "H4": {"Vzz_1e21_V_per_m2": 2.63, "asymmetry": 0.07, "isotope": "2H", "quadrupole_coupling_size_MHz": 0.182, "highest_NQR_line_MHz": 0.14}, "H5": {"Vzz_1e21_V_per_m2": 2.7, "asymmetry": 0.06, "isotope": "2H", "quadrupole_coupling_size_MHz": 0.186, "highest_NQR_line_MHz": 0.143}, "H6": {"Vzz_1e21_V_per_m2": 2.59, "asymmetry": 0.02, "isotope": "2H", "quadrupole_coupling_size_MHz": 0.179, "highest_NQR_line_MHz": 0.135}, "H7": {"Vzz_1e21_V_per_m2": 2.73, "asymmetry": 0.06, "isotope": "2H", "quadrupole_coupling_size_MHz": 0.189, "highest_NQR_line_MHz": 0.144}, "H8": {"Vzz_1e21_V_per_m2": 2.76, "asymmetry": 0.07, "isotope": "2H", "quadrupole_coupling_size_MHz": 0.191, "highest_NQR_line_MHz": 0.146}, "H9": {"Vzz_1e21_V_per_m2": 2.64, "asymmetry": 0.05, "isotope": "2H", "quadrupole_coupling_size_MHz": 0.182, "highest_NQR_line_MHz": 0.139}, "H10": {"Vzz_1e21_V_per_m2": 2.69, "asymmetry": 0.09, "isotope": "2H", "quadrupole_coupling_size_MHz": 0.186, "highest_NQR_line_MHz": 0.144}, "H11": {"Vzz_1e21_V_per_m2": 2.66, "asymmetry": 0.04, "isotope": "2H", "quadrupole_coupling_size_MHz": 0.184, "highest_NQR_line_MHz": 0.139}, "H12": {"Vzz_1e21_V_per_m2": 2.59, "asymmetry": 0.03, "isotope": "2H", "quadrupole_coupling_size_MHz": 0.179, "highest_NQR_line_MHz": 0.136}, "C1": {"Vzz_1e21_V_per_m2": 3.53, "asymmetry": 0.67}, "C2": {"Vzz_1e21_V_per_m2": 3.42, "asymmetry": 0.07}, "C3": {"Vzz_1e21_V_per_m2": 3.98, "asymmetry": 0.71}, "C4": {"Vzz_1e21_V_per_m2": 3.83, "asymmetry": 0.69}, "C5": {"Vzz_1e21_V_per_m2": 4.67, "asymmetry": 0.17}, "C6": {"Vzz_1e21_V_per_m2": 3.82, "asymmetry": 0.07}, "C7": {"Vzz_1e21_V_per_m2": 3.65, "asymmetry": 0.05}, "C8": {"Vzz_1e21_V_per_m2": 3.73, "asymmetry": 0.68}, "C9": {"Vzz_1e21_V_per_m2": -1.24, "asymmetry": 0.72}, "C10": {"Vzz_1e21_V_per_m2": -1.03, "asymmetry": 0.89}, "C11": {"Vzz_1e21_V_per_m2": 4.79, "asymmetry": 0.13}, "C12": {"Vzz_1e21_V_per_m2": 3.56, "asymmetry": 0.03}, "Bi": {"Vzz_1e21_V_per_m2": 9.92, "asymmetry": 0.61, "Vzz_axis": "towards a neighbouring N", "isotope": "209Bi", "quadrupole_coupling_size_MHz": 101, "highest_NQR_line_MHz": 16.4}, "Cl1": {"Vzz_1e21_V_per_m2": 13.2, "asymmetry": 0.09, "isotope": "35Cl", "quadrupole_coupling_size_MHz": 26.0, "highest_NQR_line_MHz": 13.0}, "Cl2": {"Vzz_1e21_V_per_m2": -4.72, "asymmetry": 0.13, "isotope": "35Cl", "quadrupole_coupling_size_MHz": 9.32, "highest_NQR_line_MHz": 4.67}, "Cl3": {"Vzz_1e21_V_per_m2": 13.5, "asymmetry": 0.05, "isotope": "35Cl", "quadrupole_coupling_size_MHz": 26.7, "highest_NQR_line_MHz": 13.4}}}, "structure": {"cell": {"a": 8.759, "b": 9.207, "c": 10.373, "alpha": 67.97, "beta": 71.17, "gamma": 75.25}, "sites": [["N", "2i", 0.1128, 0.1392, 0.2035], ["N", "2i", 0.2571, 0.2291, 0.7436], ["H", "2i", 0.0384, 0.3182, 0.0334], ["H", "2i", 0.099, 0.4305, 0.6679], ["H", "2i", 0.216, 0.5014, 0.0152], ["H", "2i", 0.199, 0.9749, 0.3743], ["H", "2i", 0.2845, 0.6164, 0.6258], ["H", "2i", 0.2834, 0.5209, 0.3575], ["H", "2i", 0.3868, 0.1384, 0.3657], ["H", "2i", 0.3695, 0.7887, 0.223], ["H", "2i", 0.4173, 0.5516, 0.0974], ["H", "2i", 0.4298, 0.0407, 0.8146], ["H", "2i", 0.4308, 0.3522, 0.406], ["H", "2i", 0.4422, 0.6217, 0.8504], ["C", "2i", 0.1172, 0.284, 0.1054], ["C", "2i", 0.2171, 0.3848, 0.0953], ["C", "2i", 0.2081, 0.0912, 0.2945], ["C", "2i", 0.2171, 0.3868, 0.6925], ["C", "2i", 0.3187, 0.3351, 0.1885], ["C", "2i", 0.3122, 0.1844, 0.2896], ["C", "2i", 0.3218, 0.4897, 0.6683], ["C", "2i", 0.4028, 0.169, 0.7733], ["C", "2i", 0.4089, 0.4653, 0.3233], ["C", "2i", 0.4324, 0.4372, 0.1803], ["C", "2i", 0.4747, 0.4288, 0.6973], ["C", "2i", 0.4862, 0.7357, 0.2481], ["Bi", "2i", 0.0706, 0.0444, 0.7756], ["Cl", "2i", 0.0321, 0.7439, 0.4371], ["Cl", "2i", 0.182, 0.823, 0.0209], ["Cl", "2i", 0.3051, 0.9013, 0.6223]], "relaxed_in": "r²SCAN+rVV10", "starting_structure": "a measured one from the Crystallography Open Database"}, "ground_state": {"method": "r²SCAN+rVV10", "program": "dft", "energy_above_hull_meV_per_atom": 177, "magnetic_order": "none"}, "notes_on_the_results": {"notes": ["By Löwdin's projections, Bi's p orbital along the axis of Vzz holds 0.59 electrons, and the two across it 0.61 each on average. These counts move charge from anions to cations, so they compare only between sites with like neighbours, and to about 0.03 electron. In our tests an imbalance of under 0.2 electron followed the gradient poorly.", "Where the asymmetry is near 1, Vzz's sign and axis say little."]}, "run_times": {"this_property": ["r²SCAN+rVV10 single point with electric field gradients (60 atoms, 64 k-points, 800 eV cutoff): 75 s on 16 vCPUs (AMD EPYC).", "r²SCAN+rVV10 single point (60 atoms, 64 k-points): 57 s on 16 vCPUs (AMD EPYC).", "Together these used 35 vCPU-minutes."]}}